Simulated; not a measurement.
{"formula": "La3NS3", "space_group": "Pnma", "property": "Seebeck coefficient against doping and temperature", "of": {"carriers": "holes"}, "method": {"name": "Boltzmann equation at a constant relaxation time, on HSE06's bands with spin–orbit coupling, as our own script fitted them to its levels and r²SCAN's", "program": "The DFT code and BoltzTraP2 26.3.1", "known_error": "In our only tests with gaps over 1 eV in r²SCAN, on three oxides and TiCoSb, whose gaps reach 2.2 eV, it fell short of all 14 measured coefficients, typically by a third. Our checks add no k-points between the lines that a note describes, so a value can occasionally be off by several times what they show, above all where many bands cross near an edge, as in a supercell."}, "notes": ["Each mass is that of one parabolic band with as many holes and the same conductivity or Seebeck coefficient.", "The values without an axis are for grains of all orientations side by side.", "While one sign of carrier conducts, the coefficient depends on how the relaxation time changes with energy, and not on its length. The second set of values has scattering in proportion to the density of states, which in doped crystals missed measurements by more, nearly always falling short, and sometimes had the wrong sign.", "The highest power factor is sought among the dopings of 10¹⁷ to 10²¹ per cm³ that give the coefficient the carriers' own sign, and leave the Fermi level within 0.5 eV of the gap.", "Doping only moves the Fermi level in the static crystal's bands, which is crude at 10²¹ per cm³. Phonon drag and polarons are left out, and whether the crystal can be so doped or so heated isn't calculated.", "The remaining notes are on the crystal's structure and ground state.", "The gap in r²SCAN is typically 20 to 30% too narrow, by our tests."], "values": {"net_doping_per_cm3": [1e+18, 1e+19, 1e+20, 1e+21], "seebeck_coefficient_microvolt_per_K": {"300 K": [648, 449, 253, 81], "600 K": [725, 527, 329, 140], "900 K": [772, 573, 375, 183]}, "seebeck_coefficient_with_scattering_by_density_of_states_microvolt_per_K": {"300 K": [605, 407, 209, 24], "600 K": [682, 484, 286, 100], "900 K": [735, 537, 340, 151]}, "seebeck_coefficient_by_axis_microvolt_per_K": {"a": {"300 K": [647, 449, 252, 79], "600 K": [722, 524, 326, 136], "900 K": [761, 563, 365, 169]}, "b": {"300 K": [639, 441, 244, 70], "600 K": [714, 516, 318, 128], "900 K": [762, 564, 366, 175]}, "c": {"300 K": [684, 486, 290, 113], "600 K": [764, 566, 368, 178], "900 K": [812, 614, 416, null]}}, "conductivity_over_relaxation_time_1e18_per_ohm_m_s": {"300 K": [0.012, 0.12, 1.2, 8.1], "600 K": [0.0075, 0.074, 0.73, 5.8], "900 K": [0.0054, 0.054, 0.53, 4.6]}, "conductivity_over_relaxation_time_by_axis_1e18_per_ohm_m_s": {"a": {"300 K": [0.014, 0.14, 1.4, 9.1], "600 K": [0.0084, 0.084, 0.82, 6.5], "900 K": [0.0059, 0.059, 0.58, 4.9]}, "b": {"300 K": [0.019, 0.19, 1.8, 11], "600 K": [0.01, 0.1, 1.0, 7.6], "900 K": [0.0071, 0.071, 0.69, 5.8]}, "c": {"300 K": [0.0044, 0.044, 0.44, 4.0], "600 K": [0.0036, 0.036, 0.35, 3.2], "900 K": [0.0031, 0.031, 0.31, null]}}, "fermi_level_below_the_valence_band_top_eV": {"300 K": [-0.14, -0.08, -0.02, 0.07], "600 K": [-0.34, -0.22, -0.1, 0.04], "900 K": [-0.56, -0.38, -0.2, -0.01]}, "conductivity_mass_in_electron_masses": {"300 K": [2.3, 2.3, 2.4, 3.5], "600 K": [3.8, 3.8, 3.9, 4.9], "900 K": [5.3, 5.3, 5.3, 6.2]}, "seebeck_mass_in_electron_masses": {"300 K": [3.3, 3.3, 3.2, 2.8], "600 K": [3.0, 3.0, 3.0, 2.8], "900 K": [2.9, 2.9, 2.9, 2.8]}, "highest_power_factor_over_relaxation_time_1e10_W_per_m_K2_s": {"300 K": 8.8, "600 K": 12, "900 K": 15}, "doping_at_that_power_factor_per_cm3": {"300 K": 3e+20, "600 K": 6e+20, "900 K": 1e+21}, "seebeck_coefficient_at_that_power_factor_microvolt_per_K": {"300 K": 178, "600 K": 185, "900 K": 186}, "gap_of_these_bands_eV": 2.15}, "structure": {"cell": {"a": 12.317, "b": 4.165, "c": 13.268}, "sites": [["La", "4c", 0.0364, 0.25, 0.1522], ["La", "4c", 0.0913, 0.25, 0.626], ["La", "4c", 0.226, 0.25, 0.8693], ["N", "4c", 0.0525, 0.25, 0.7978], ["S", "4c", 0.0751, 0.25, 0.3925], ["S", "4c", 0.2681, 0.25, 0.203], ["S", "4c", 0.3579, 0.25, 0.5003]], "relaxed_in": "r²SCAN", "starting_structure": "a calculated one from the Materials Project"}, "ground_state": {"method": "r²SCAN", "program": "dft", "energy_above_hull_meV_per_atom": 0, "magnetic_order": "none"}, "notes_on_the_results": {"notes": ["The bands are r²SCAN's, corrected by a fit to HSE06's own levels at 34 k-points. Near the edges the fit misses a point that is left out of it by about 4 meV, on average.", "The bands have a gap of 2.15 eV, against a gap of 1.63 eV in r²SCAN with spin–orbit coupling. HSE06 places f bands only roughly, so these results would be unreliable if the narrow f bands of La lay near a band edge, which this calculation doesn't tell.", "The sums count the calculated bands' states within 1.2 eV of the band edges, with BoltzTraP2's limit on the Fermi function's argument (fd._FD_XMAX) set to 60. For the second set, our script finds the mean squared velocity at each energy in bins of 0.005 meV, on up to eight randomly shifted k-meshes.", "BoltzTraP2 interpolated the bands from 210 k-points that symmetry leaves distinct, and misses further points near the edges by about 5 meV. The crystal's lattice planes lie up to 13.3 Å apart, so each k-point near a band edge was put on a line of 12 across the zone, at right angles to those planes. As a check, the sums were repeated with lines of half as many, and with a Fourier series that is smoother from one line to the next, each time with other random shifts. That changes the given tables of Seebeck coefficients and conductivities by 5% or less, with a coefficient's size taken as at least 86 μV/K and at most 500. Any that it changes by over 5%, or doesn't give, is null, as is an axis's coefficient wherever its conductivity is. So is any mass or power factor that rests on one, or itself changes by over 10%, or whose best doping isn't settled."]}, "run_times": {"this_property": ["r²SCAN+SOC single point with band energies, 7 runs (28 atoms, 20 k-points): from 27 s (bands at 3 k-points) to 2.7 min (bands at 49 k-points) on 16 vCPUs (AMD EPYC), summing to 9.1 min.", "Gaussian-process model of a hybrid's correction to the bands, 3 runs: 1 s each on 4 vCPUs (Intel Xeon), summing to 3 s.", "HSE06+SOC single point with band energies, 4 runs (28 atoms, 6 k-points, light settings): from 1.9 min (bands at 6 k-points) to 2.9 min (bands at 9 k-points) on 32 vCPUs (AMD EPYC), summing to 9.7 min.", "r²SCAN+SOC single point with band energies, 2 runs (28 atoms, 20 k-points, bands at 52 k-points): 2.1 to 5.2 min each on 16 vCPUs (Intel Xeon).", "BoltzTraP2, band interpolation and Boltzmann transport, 3 runs (28 atoms, 22 bands): from 18 s to 23 s (both of those: 210 irreducible k-points) on 4 vCPUs (Intel Xeon), summing to 61 s.", "Together these used 9.7 vCPU-hours."]}}